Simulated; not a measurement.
{"formula": "La2Pm3PuN6", "space_group": "C2/m", "property": "band gap", "method": {"name": "HSE06, without phonons or spin–orbit coupling", "program": "our DFT code", "known_error": "In our tests HSE06 left no gap in two magnets that are measured to have one of about 1 eV or more."}, "notes": ["The calculation keeps the crystal's symmetry, so it could miss a gap that needs orbitals or charges to order, or atoms to pair.", "The remaining notes are on the crystal's structure and ground state.", "Pm is calculated as trivalent, with its 4f electrons held in the core, so their moment and levels are left out. Its PAW file is pslibrary's, regenerated with an added f projector that was set by agreement with VASP.", "A partly filled 5f shell has several states in r²SCAN, and a calculation can end in one that is up to 0.1 eV per atom above the lowest, with another gap and another ranking of the magnetic orders. In our tests, r²SCAN's volumes for metals with moments on plutonium ran from 6% too small to 10% too large.", "The ground state's moments on plutonium are the spins alone, without the orbital moments that spin–orbit coupling brings. The real moments on plutonium, and their order, may be quite different, and in many such metals they vanish.", "DFT can miss strong correlation in the 5f bands of plutonium, so the real states at the Fermi level may be quite different.", "The ground state's values with spin–orbit coupling are our DFT code's without it, plus the changes that VASP finds in r²SCAN, since our DFT code can't add it with our PAW files that hold 4f electrons in the core.", "r²SCAN can give a metal moments that are too large, or that the real one lacks, and can choose the wrong order."], "values": {"band_gap_eV": 0.0}, "structure": {"cell": {"a": 6.302, "b": 10.908, "c": 6.282, "beta": 109.51}, "sites": [["La", "4g", 0, 0.1663, 0], ["Pm", "2c", 0, 0, 0.5], ["Pm", "4h", 0, 0.3351, 0.5], ["Pu", "2b", 0, 0.5, 0], ["N", "4i", 0.2669, 0, 0.2482], ["N", "8j", 0.2408, 0.3426, 0.2482]], "relaxed_in": "r²SCAN", "starting_structure": "a calculated one from the Alexandria database"}, "ground_state": {"method": "r²SCAN", "program": "our DFT code", "energy_above_hull_meV_per_atom": 14, "band_gap_eV": 0.0, "band_gap_with_spin_orbit_eV": 0.0, "magnetic_order_without_4f_moments": "antiferromagnetic"}, "run_times": {"this_property": ["Our DFT code, HSE06 single point with band energies, 2 runs (24 atoms, 40 k-points, bands at 8 k-points, spin-polarised): 31 to 33 min each on 32 vCPUs (AMD EPYC).", "Our DFT code, PBEsol+U single point, 3 runs (24 atoms, 8 k-points, spin-polarised): 24 to 30 s each on 4 vCPUs (AMD EPYC), summing to 78 s.", "Our DFT code, PBEsol+U search for the lowest filling of the orbitals (24 atoms, 8 k-points, spin-polarised, light settings): 4.3 min on 4 vCPUs (AMD EPYC).", "Together these used 35 vCPU-hours."]}}